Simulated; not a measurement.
{"formula": "In10SnS14", "space_group": "Pm", "property": "Bader charges", "method": {"name": "r²SCAN, with Bader's analysis of the density", "program": "our DFT code", "known_error": "In our tests on over 100 crystals, our DFT code's and VASP's mean charges of an element differed by 0.01 e in the median, and by about 0.3 e at most, in perchlorates, where our DFT code's match a calculation with all the electrons."}, "notes": ["Sites are numbered by element in the order of the structure's list, and are given only where an element's atoms differ by 0.05 e or more.", "A Bader charge is not an oxidation state: in a salt it's usually smaller, and in an alloy it also counts how the atoms share the space.", "Our own script averages the atoms' charges, and gives any maximum of the density on a bond between two like atoms of a non-metal or metalloid to those atoms.", "The values leave out spin–orbit coupling.", "The remaining notes are on the crystal's structure and ground state.", "The gap in r²SCAN is typically 20 to 30% too narrow, by our tests."], "structure": {"cell": {"a": 9.095, "b": 3.908, "c": 17.083, "beta": 101}, "sites": [["In", "1a", 0, 0, 0], ["In", "1a", 0.0162, 0, 0.5114], ["In", "1a", 0.2227, 0, 0.4116], ["In", "1a", 0.3954, 0, 0.661], ["In", "1a", 0.6939, 0, 0.1315], ["In", "1b", 0.0548, 0.5, 0.2067], ["In", "1b", 0.1135, 0.5, 0.7493], ["In", "1b", 0.3665, 0.5, 0.0617], ["In", "1b", 0.6728, 0.5, 0.5584], ["In", "1b", 0.8412, 0.5, 0.8019], ["Sn", "1a", 0.6596, 0, 0.3346], ["S", "1a", 0.1842, 0, 0.1377], ["S", "1a", 0.2899, 0, 0.7882], ["S", "1a", 0.4718, 0, 0.5166], ["S", "1a", 0.4939, 0, 0.0084], ["S", "1a", 0.7772, 0, 0.8828], ["S", "1a", 0.854, 0, 0.6125], ["S", "1a", 0.9001, 0, 0.2625], ["S", "1b", 0.1398, 0.5, 0.9515], ["S", "1b", 0.1864, 0.5, 0.6076], ["S", "1b", 0.2741, 0.5, 0.3286], ["S", "1b", 0.5573, 0.5, 0.195], ["S", "1b", 0.5877, 0.5, 0.6968], ["S", "1b", 0.8011, 0.5, 0.4325], ["S", "1b", 0.8535, 0.5, 0.0771]], "relaxed_in": "r²SCAN", "starting_structure": "a calculated one from the Alexandria database"}, "values": {"mean_charges_e": {"In": 1.25, "Sn": 1.1, "S": -0.97}, "charges_of_unlike_sites_e": {"In1": 1.43, "In2": 0.99, "In3": 0.99, "In4": 1.43, "In5": 1.42, "In6": 1.44, "In7": 0.99, "In8": 1.4, "In9": 1.45, "In10": 0.98, "S1": -1.02, "S2": -0.88, "S3": -1.01, "S4": -0.87, "S5": -0.88, "S6": -0.96, "S7": -1.02, "S8": -0.95, "S9": -1.06, "S10": -0.91, "S11": -1.0, "S12": -0.98, "S13": -1.05, "S14": -1.03}, "mean_basin_volumes_Å3": {"In": 17.6, "Sn": 24.9, "S": 27.9}}, "ground_state": {"method": "r²SCAN", "program": "our DFT code", "energy_above_hull_meV_per_atom": 25, "magnetic_order": "none"}, "run_times": {"this_property": ["Our DFT code, r²SCAN single point with Bader charges (25 atoms, 80 k-points): 35 s on 16 vCPUs (AMD EPYC)."]}}